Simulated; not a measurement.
{"formula": "Bi3O4Cl", "space_group": "C2/c", "property": "relaxed structure and ground state", "method": {"name": "B3LYP", "program": "dft", "in_general": "The crystal is relaxed with density functional theory in a plane-wave PAW code, using B3LYP, a hybrid functional that was fitted to molecules, with a fifth of exact exchange, with spin. DFT starts from a learned potential's guess (PET-MAD or PET-OMat) where that lies near the starting structure, and from the starting structure too where the guess goes far. A few collinear magnetic orders are tried wherever a moment survives, and the relaxation keeps the starting symmetry unless such an order lowers it. All this is at 0 K, for perfectly ordered crystals, without zero-point energy, spin–orbit coupling, a Hubbard U or long-range dispersion forces. Here r²SCAN relaxes each crystal first and searches its magnetic orders. B3LYP then relaxes it again on a coarser k-mesh, and its energy is corrected to the usual mesh by the change that r²SCAN shows between the two. In HSE06, where we tested it, that leaves an error of about 2 meV per atom in an insulator, and up to 20 in a metal. Where both functionals give a crystal no moments and a gap of over 0.15 eV, and r²SCAN shows that the coarser mesh displaces its structure, that is corrected in the same way.", "caveats": ["Spin–orbit coupling, which is left out, may narrow this gap. In our tests on 266 insulators with bismuth, pooled over methods from PBE and r²SCAN to hybrids and G₀W₀, it took 0.45 eV off the gap in the median, and up to 1.7."]}, "structure": {"cell": {"a": 20.049, "b": 5.809, "c": 5.871, "beta": 106}, "sites": [["Bi", "4e", 0, 0.6889, 0.25], ["Bi", "8f", 0.1429, 0.197, 0.4491], ["O", "8f", 0.0628, 0.4248, 0.4787], ["O", "8f", 0.0931, 0.0384, 0.1225], ["Cl", "4c", 0.25, 0.25, 0]], "relaxed_in": "B3LYP", "starting_structure": "a measured one from the Crystallography Open Database", "before_relaxation": {"space_group": "C2/c", "cell": {"a": 19.281, "b": 5.648, "c": 5.695, "beta": 105.65}, "sites": [["Bi", "4e", 0, 0.7075, 0.25], ["Bi", "8f", 0.1466, 0.2078, 0.4332], ["O", "8f", 0.0651, 0.4337, 0.4794], ["O", "8f", 0.0931, 0.0381, 0.1074], ["Cl", "4c", 0.25, 0.25, 0]]}}, "values": {"volume_Å3_per_atom": 20.54, "density_g_per_cm3": 7.34, "formation_energy_eV_per_atom": -1.251, "band_gap_eV": 4.14, "least_direct_gap_eV": 4.14, "magnetic_order": "none"}, "measured": ["Measured at an unlisted temperature: a = 19.281 Å, b = 5.648 Å, c = 5.695 Å and β = 105.65° (Zeitschrift für Kristallographie - New Crystal Structures 213, 695, 1998; COD 8101670). The relaxed volume is 10.1% larger. In the measured cell, the relaxed fractional coordinates put every atom within 0.15 Å of its measured place."], "notes_on_the_results": {"notes": ["Relaxed Bi₃O₄Cl: space group C2/c, 16 atoms in the primitive cell, 20.54 Å³ per atom, 7.34 g/cm³", "Neighbours: Bi1 has 8 O (4 at 2.19 to 2.38 and 4 at 2.92 to 2.99 Å). Bi2 has 3 O (2 at 2.11 and 1 at 2.12 Å), 4 Cl (2 at 3.33 to 3.37 and 2 at 3.83 to 3.84 Å) and 3 Bi (2 at 3.72 and 1 at 3.82 Å) [1 more O at 3.55 Å]. O1 has 3 Bi (1 at 2.12, 1 at 2.19 and 1 at 2.38 Å). O2 has 4 Bi (2 at 2.11, 1 at 2.92 and 1 at 2.99 Å, the nearest two 123° apart). Cl has 8 Bi (4 at 3.33 to 3.37 and 4 at 3.83 to 3.84 Å). The shortest Bi–Bi distance is 3.67 Å.", "Formation energy: −1.251 eV per atom, from rhombohedral Bi (space group R-3m), O₂ molecules and Cl₂ molecules.", "Magnetism: no moments.", "r²SCAN had relaxed the crystal to 19.09 Å³ per atom.", "Band gap (B3LYP): 4.14 eV, direct, at the zone-boundary point k = (1, 0, 0). Spin–orbit coupling, which is left out, may narrow this gap. In our tests on 266 insulators with bismuth, pooled over methods from PBE and r²SCAN to hybrids and G₀W₀, it took 0.45 eV off the gap in the median, and up to 1.7. On this structure r²SCAN's gap is 3.13 eV, and direct. Here k is in the reciprocal axes of the conventional cell."]}, "run_times": {"this_calculation": ["r²SCAN single point, 2 runs (16 atoms): 4 s (9 k-points) and 10 s (36 k-points, spin-polarised) on 4 vCPUs (AMD EPYC).", "r²SCAN single point (16 atoms, 128 k-points): 9 s on 16 vCPUs (AMD EPYC).", "r²SCAN relaxation, 2 runs (16 atoms): 17 s (128 k-points, 2 steps) and 24 s (36 k-points, 8 steps) on 4 vCPUs (Intel Xeon 6975P-C).", "B3LYP relaxation (16 atoms, 9 k-points, 8 steps): 35 s on 16 vCPUs (AMD EPYC).", "r²SCAN single point with band energies, 2 runs (16 atoms, 32 k-points): 5 s (bands at 40 k-points) and 21 s (bands at 79 k-points) on 16 vCPUs (AMD EPYC).", "r²SCAN single point with band energies (16 atoms, 32 k-points, bands at 15 k-points): 8 s on 4 vCPUs (AMD EPYC).", "B3LYP single point with band energies (16 atoms, 20 k-points, bands at 4 k-points): 20 s on 16 vCPUs (AMD EPYC).", "Together these used 28 vCPU-minutes."]}}